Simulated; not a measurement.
{"formula": "Cu2ScInO4", "space_group": "P-3m1", "property": "Seebeck coefficient against doping and temperature", "of": {"carriers": "holes"}, "method": {"name": "Boltzmann equation at a constant relaxation time, on HSE06's bands with spin–orbit coupling, as our own script fitted them to its levels and r²SCAN's", "program": "The DFT code and BoltzTraP2 26.3.1", "known_error": "In our only tests with gaps over 1 eV in r²SCAN, on three oxides and TiCoSb, whose gaps reach 2.2 eV, it fell short of all 14 measured coefficients, typically by a third. Our checks add no k-points between the lines that a note describes, so a value can occasionally be off by several times what they show, above all where many bands cross near an edge, as in a supercell."}, "notes": ["Each mass is that of one parabolic band with as many holes and the same conductivity or Seebeck coefficient.", "The values without an axis are for grains of all orientations side by side.", "While one sign of carrier conducts, the coefficient depends on how the relaxation time changes with energy, and not on its length. The second set of values has scattering in proportion to the density of states, which in doped crystals missed measurements by more, nearly always falling short, and sometimes had the wrong sign.", "Doping only moves the Fermi level in the static crystal's bands, which is crude at 10²¹ per cm³. Phonon drag and polarons are left out, and whether the crystal can be so doped or so heated isn't calculated.", "The remaining notes are on the crystal's structure and ground state.", "r²SCAN binds monovalent Cu in oxides too weakly against divalent Cu and the metal, by about 0.1 eV for each Cu atom in our test against measurement. So it makes Cu₂O unstable against CuO and Cu, though the real one is stable.", "r²SCAN puts Cu's and Ag's filled d levels too high, so such a compound's gap is typically 0.8 to 1.5 eV too narrow, and can close."], "caution": "Some of these results are doubtful; see the notes after them.", "values": {"net_doping_per_cm3": [1e+18, 1e+19, 1e+20, 1e+21], "seebeck_coefficient_microvolt_per_K": {"300 K": [774, 576, 378, 184], "600 K": [838, 640, 441, 243], "900 K": [871, 672, 474, 275]}, "seebeck_coefficient_with_scattering_by_density_of_states_microvolt_per_K": {"300 K": [755, 557, 359, 169], "600 K": [845, 646, 449, 256], "900 K": [914, 716, 518, 323]}, "seebeck_coefficient_by_axis_microvolt_per_K": {"a": {"300 K": [776, 577, 379, 185], "600 K": [840, 642, 443, 245], "900 K": [873, 675, 476, 278]}, "c": {"300 K": [756, 558, 361, 173], "600 K": [808, 610, 411, 211], "900 K": [827, 628, 430, 228]}}, "conductivity_over_relaxation_time_1e18_per_ohm_m_s": {"300 K": [0.011, 0.11, 1.1, 11], "600 K": [0.012, 0.12, 1.2, 12], "900 K": [0.012, 0.12, 1.2, 12]}, "conductivity_over_relaxation_time_by_axis_1e18_per_ohm_m_s": {"a": {"300 K": [0.015, 0.15, 1.5, 16], "600 K": [0.016, 0.16, 1.6, 17], "900 K": [0.017, 0.17, 1.7, 17]}, "c": {"300 K": [0.0022, 0.022, 0.22, 2.2], "600 K": [0.002, 0.02, 0.2, 2.0], "900 K": [0.0018, 0.018, 0.18, 1.7]}}, "fermi_level_below_the_valence_band_top_eV": {"300 K": [-0.17, -0.11, -0.05, 0.02], "600 K": [-0.39, -0.27, -0.15, -0.01], "900 K": [-0.61, -0.43, -0.26, -0.07]}, "conductivity_mass_in_electron_masses": {"300 K": [2.6, 2.6, 2.6, 2.5], "600 K": [2.4, 2.4, 2.4, 2.4], "900 K": [2.4, 2.4, 2.3, 2.3]}, "seebeck_mass_in_electron_masses": {"300 K": [8.8, 8.8, 8.8, 8.3], "600 K": [7.2, 7.2, 7.2, 6.9], "900 K": [6.2, 6.2, 6.2, 6.0]}, "highest_power_factor_over_relaxation_time_1e10_W_per_m_K2_s": {"300 K": 38, "600 K": 69, "900 K": 92}, "doping_at_that_power_factor_per_cm3": {"300 K": 1e+21, "600 K": 1e+21, "900 K": 1e+21}, "seebeck_coefficient_at_that_power_factor_microvolt_per_K": {"300 K": 184, "600 K": 243, "900 K": 275}, "gap_of_these_bands_eV": 2.1}, "structure": {"cell": {"a": 3.26, "c": 11.46}, "sites": [["Cu", "2d", "1/3", "2/3", 0.2455], ["Sc", "1a", 0, 0, 0], ["In", "1b", 0, 0, 0.5], ["O", "2d", "1/3", "2/3", 0.0871], ["O", "2d", "1/3", "2/3", 0.4056]], "relaxed_in": "r²SCAN", "starting_structure": "a calculated one from the Open Quantum Materials Database"}, "ground_state": {"method": "r²SCAN", "program": "dft", "energy_above_hull_meV_per_atom": 19, "magnetic_order": "none"}, "notes_on_the_results": {"notes": ["The bands are r²SCAN's, corrected by a fit to HSE06's own levels at 54 k-points. Near the edges the fit misses a point that is left out of it by about 3 meV, on average.", "The bands have a gap of 2.10 eV, against a gap of 1.05 eV in r²SCAN with spin–orbit coupling.", "Within 0.3 eV of their top, the valence bands have maxima at H (2 valleys, shared by 2 bands). Valleys with a barrier of under 15 meV between them count as one. Where two bands cross, the interpolation can make the crossing look like a valley.", "The sums count the calculated bands' states within 1.2 eV of the band edges, with BoltzTraP2's limit on the Fermi function's argument (fd._FD_XMAX) set to 60. For the second set, our script finds the mean squared velocity at each energy in bins of 0.005 meV, on up to eight randomly shifted k-meshes.", "BoltzTraP2 interpolated the bands from 928 k-points that symmetry leaves distinct, and misses further points near the edges by about 1 meV. The crystal's lattice planes lie up to 11.5 Å apart, so each k-point near a band edge was put on a line of 16 across the zone, at right angles to those planes. As a check, the sums were repeated with lines of half as many, and with a Fourier series that is smoother from one line to the next, each time with other random shifts. That changes the given tables of Seebeck coefficients and conductivities by 2% or less, with a coefficient's size taken as at least 86 μV/K and at most 500.", "The highest power factor is sought among the dopings of 10¹⁷ to 10²¹ per cm³ that give the coefficient the carriers' own sign, and leave the Fermi level within 0.5 eV of the gap. At 300, 600 and 900 K it is still rising at one of those limits."]}, "run_times": {"this_property": ["r²SCAN+SOC single point with band energies, 3 runs (8 atoms, 98 k-points): from 8 s (bands at 54 k-points) to 18 s (bands at 158 k-points) on 16 vCPUs (AMD EPYC), summing to 42 s.", "r²SCAN+SOC single point with band energies, 3 runs (8 atoms, 98 k-points): from 8 s to 12 s (both of those: bands at 7 k-points) on 4 vCPUs (AMD EPYC), summing to 32 s.", "Gaussian-process model of a hybrid's correction to the bands, 3 runs: 1 to 2 s each on 4 vCPUs (Intel Xeon), summing to 5 s.", "HSE06+SOC single point with band energies, 2 runs (8 atoms, 36 k-points, light settings): 64 s (bands at 20 k-points) and 65 s (bands at 27 k-points) on 16 vCPUs (AMD EPYC).", "r²SCAN+SOC single point with band energies, 5 runs (8 atoms, 98 k-points, bands at 143 k-points): 8 to 27 s each on 16 vCPUs, summing to 62 s.", "BoltzTraP2, band interpolation and Boltzmann transport, 3 runs (8 atoms, 4 bands): from 21 s (480 irreducible k-points) to 28 s (928 irreducible k-points) on 4 vCPUs (Intel Xeon), summing to 72 s.", "BoltzTraP2, band interpolation and search for valleys (8 atoms, 4 bands, 219 irreducible k-points): 5 s on 4 vCPUs (Intel Xeon).", "Together these used 70 vCPU-minutes."]}}